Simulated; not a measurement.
{"formula": "ZrC", "space_group": "Fm-3m", "property": "core-level shift in X-ray photoemission", "of": {"line": "Zr 3d", "reference": "zirconium, in space group 194"}, "method": {"name": "r²SCAN without spin–orbit coupling, with a core electron lifted to the Fermi level on one atom in a supercell of 32 atoms, and the valence electrons relaxed (ΔSCF). Our own script subtracts the reference crystal's result", "program": "VASP 6.6.1", "known_error": "In our tests on 43 lines of metals it missed the measured shifts by 0.3 eV on average, and Pd's and Pt's in intermetallics were about 0.6 too high."}, "notes": ["A positive shift is a higher binding energy than the reference's. The initial-state part is from the level's depth in the ground state, and the screening part is positive where the hole is screened less well than in the reference. Satellites, vibrations and surfaces are left out.", "The level's depth is from the crystal's own cell, and the screening part from two runs of the supercell with the same settings, with the hole and without. There the hole's atom is a species of its own, and the others may have softer PAW files.", "The reference was calculated at its measured structure."], "caution": "Some of these results are doubtful; see the notes after them.", "values": {"binding_energy_from_the_fermi_level_eV": 178.93, "binding_energy_shift_eV": 0.13, "initial_state_part_eV": -0.73, "screening_part_eV": 0.86, "counted_from": "the Fermi level", "reference_counted_from": "the Fermi level"}, "structure": {"cell": {"a": 4.711}, "sites": [["Zr", "4a", 0, 0, 0], ["C", "4b", 0.5, 0.5, 0.5]], "relaxed_in": "r²SCAN", "starting_structure": "a measured one from the Crystallography Open Database"}, "ground_state": {"method": "r²SCAN", "program": "our DFT code", "energy_above_hull_meV_per_atom": 0, "magnetic_order": "none"}, "notes_on_the_results": {"notes": ["The supercell has few carriers with which to screen the hole, and its Fermi level rises by 0.2 eV, so the energy may be too high by up to that much."]}, "run_times": {"this_property": ["VASP, r²SCAN ground state with its core levels, 2 runs (2 atoms): 19 s (20×20×20 k-mesh) and 45 s (5,733 k-points) on 16 vCPUs (AMD EPYC).", "VASP, r²SCAN ΔSCF core-level binding energy from a ground state and a core-hole run, 2 runs: 94 s (32 atoms, 4×4×4 k-mesh) and 9.2 min (36 atoms, 48 k-points) on 16 vCPUs (AMD EPYC).", "Together these used 3.1 vCPU-hours.", "Its runs, timed or not, include those on its reference."]}}